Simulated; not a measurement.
{"material": "amorphous Si₇₁La₂₁B₈ oxynitride with 67% N", "nominal_atomic_percent": {"B": 3.35, "La": 8.79, "N": 38.96, "O": 19.19, "Si": 29.71}, "how_its_cells_were_made": "The learned potential PET-MAD-S 1.6 cooled 6 melts of about 99 atoms (starting temperature 3900 to 4300 K) at 110 to 120 K/ps, with its pressure corrected to DFT's, to 45% of their starting temperature, and then to 300 K in a few ps. VASP, in r²SCAN+rVV10 without spin, then relaxed each glass's atoms and volume at 0 K. Springs kept the hot anions from pairing. So fast a quench leaves more disorder than a real glass has, and the composition may really crystallise or unmix.", "cell": "Number 1 of 6. One cell's values scatter about the glass's.", "atoms_in_the_cell": {"B": 3, "La": 9, "N": 38, "O": 19, "Si": 29}, "structure": {"method": "A learned potential's quench, last relaxed in r²SCAN+rVV10 by our DFT code.", "cubic_cell_side_angstrom": 10.805, "positions_angstrom": {"B": [[7.55, 2.74, 6.0], [9.39, 8.99, 8.24], [6.6, 1.94, 3.55]], "La": [[5.92, 9.37, 4.14], [8.71, 2.47, 0.73], [1.22, 9.55, 6.96], [2.55, 8.88, 2.28], [9.53, 8.2, 1.43], [9.56, 0.07, 3.86], [8.24, 5.6, 4.29], [6.8, 5.13, 8.05], [1.69, 4.34, 5.58]], "N": [[8.14, 4.68, 10.27], [3.98, 5.18, 2.37], [9.26, 5.64, 7.93], [3.88, 3.04, 5.54], [10.38, 8.93, 9.34], [2.67, 10.39, 8.72], [7.36, 0.98, 2.87], [0.02, 1.89, 1.85], [5.72, 5.12, 4.46], [8.71, 10.29, 8.39], [1.97, 4.48, 0.72], [7.06, 9.34, 1.61], [4.81, 10.76, 2.12], [2.4, 4.95, 9.12], [3.07, 6.12, 6.38], [10.66, 3.8, 9.74], [10.23, 0.29, 6.22], [4.13, 7.57, 4.04], [0.29, 0.94, 9.1], [1.42, 6.51, 2.89], [1.04, 7.08, 8.0], [3.95, 7.25, 8.72], [0.28, 2.14, 4.48], [5.17, 2.63, 3.0], [10.67, 6.1, 5.47], [9.38, 8.16, 7.08], [4.52, 8.15, 0.69], [10.64, 6.27, 10.35], [1.93, 7.94, 10.64], [6.68, 2.51, 4.84], [0.58, 2.89, 7.13], [4.45, 3.29, 0.23], [7.67, 9.99, 5.84], [6.53, 7.59, 7.34], [0.32, 9.85, 2.36], [9.57, 0.08, 0.4], [6.68, 1.37, 0.3], [1.67, 8.27, 4.98]], "O": [[1.68, 3.89, 3.2], [5.27, 9.6, 8.56], [2.08, 0.92, 6.07], [9.94, 7.84, 3.64], [8.68, 5.81, 1.93], [4.49, 1.09, 9.67], [2.54, 1.52, 2.8], [2.17, 2.4, 9.59], [6.08, 3.12, 8.93], [7.53, 7.59, 4.93], [7.78, 4.04, 6.26], [6.98, 6.94, 0.23], [8.06, 1.76, 6.82], [1.73, 0.21, 0.45], [3.99, 8.68, 6.45], [4.19, 0.52, 4.54], [6.53, 4.43, 1.53], [4.53, 0.8, 7.06], [6.12, 7.04, 2.59]], "Si": [[4.11, 1.17, 3.0], [0.25, 0.32, 1.26], [0.54, 2.61, 8.74], [3.0, 3.77, 10.32], [9.87, 10.62, 9.61], [0.99, 5.02, 10.28], [5.24, 3.53, 4.67], [3.66, 1.41, 5.85], [3.18, 7.55, 5.44], [6.44, 0.19, 1.53], [2.66, 6.29, 8.0], [1.89, 0.65, 9.72], [5.58, 2.2, 10.13], [4.93, 6.21, 3.45], [5.04, 8.23, 7.71], [0.49, 1.6, 6.03], [4.26, 0.05, 8.47], [10.29, 6.63, 7.05], [6.11, 7.99, 1.19], [0.52, 7.18, 4.24], [7.74, 8.33, 6.37], [8.59, 0.21, 6.82], [2.23, 5.17, 2.28], [7.56, 5.51, 0.8], [9.53, 5.14, 9.47], [3.53, 7.87, 10.25], [4.99, 3.9, 1.75], [1.11, 2.34, 3.05], [0.65, 7.62, 9.61]]}}, "density": {"method": "The volume that VASP's r²SCAN+rVV10 gave after the learned potential's quench.", "known_error": "It was 4% from the measured density (root mean square) in 45 oxide glasses and dense films.", "g_per_cm3": 3.86}, "thermal_conductivity": {"method": "Calculated by the harmonic theory of Allen and Feldman, in r²SCAN+rVV10 without spin, by our plane-wave PAW DFT code. That relaxed the cell's atoms again at its volume, to 0.003 eV/Å, and found its force constants by perturbation theory, at 500 eV and Γ. They were interpolated to 4×4×4 wavevectors, with the long-ranged forces of the Born charges. A mode's diffusivity sums its couplings to the others by the heat flux, and we gave that sum's delta function a Gaussian's standard deviation of 1.6 meV, which is four spacings of the lower half of the modes. The modes have Bose–Einstein statistics, and the structure is frozen at every temperature. Anharmonicity, the long free paths of sound waves, any electrons' heat and a film's interfaces are left out.", "known_error": "It usually reads low, and it failed its check on films. For about 55 bulk oxide glasses at room temperature, it gave a median 0.8 of the measured value, and 0.65 to 1.1 for eight in ten. About a quarter of those were measured as diffusivities, which we multiplied by our own heat capacities. For 19 oxide and nitride films the median was 0.8 too, but that range was 0.5 to 1.6, and it predicted the changes between one laboratory's films no better than assuming none. In–Zn and In–Ga–Zn oxides read 0.45 to 0.75, and no oxide of Hf or Zr could be checked. Other temperatures are nearly unchecked, and the cold values can be much lower still, as Si₃N₄'s was at 100 K.", "at_300_k_w_per_m_k": 0.832, "along_x_y_and_z_at_300_k_w_per_m_k": [0.732, 0.857, 0.907], "by_temperature_w_per_m_k": {"100 K": 0.348, "150 K": 0.526, "200 K": 0.66, "250 K": 0.758, "300 K": 0.832, "400 K": 0.931, "500 K": 0.991, "600 K": 1.03}}, "dielectric_response": {"method": "Perturbation theory in r²SCAN+rVV10 by our DFT code, on a shifted 2×2×2 mesh, with the ions' part from the harmonic modes at Γ. One soft mode can dominate that part in a cell.", "known_error": "These weren't themselves checked against measurements. In 356 oxide cells both constants were a median 2% above those of a method in VASP, whose static constant erred by about 25% against measured oxides. That one was 1.6 to 1.8 times too high for five of nine films with much La or Zr, and only 0.4 to 0.6 of the four highest measured constants, those of Nb₂O₅, SrTa₂O₆, LaLuO₃ and a bismuth borate.", "electronic_dielectric_constant": 3.96, "static_dielectric_constant": 11.4, "mean_born_charges_e": {"B": 1.97, "La": 3.98, "N": -2.48, "O": -2.12, "Si": 3.2}}, "run_times": ["r²SCAN+rVV10 relaxation, perturbation theory with a field and Allen–Feldman sums in our DFT code (98 atoms): 446 s on 16 vCPUs (AMD EPYC)."]}